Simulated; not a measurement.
{"film": "amorphous Ga–Zn oxide (Ga:Zn = 1:5)", "defect": "one added H", "method": "Plane-wave PAW DFT in VASP 6.6.1, with the potentials In_d, Ga_d_GW, Zn, O and H, at 450 eV, in a periodic amorphous cell of about 72 metal atoms, made self-consistent at the one k-point (¼, ¼, ¼). Each run begins with a rough one in PBEsol, which in a charged cell gives a BRMIX warning, as it starts from neutral atoms. Every run is a single point at a structure that r²SCAN relaxed in our DFT code, in a cell that a learned potential had quenched. A defect's structure is a minimum from a search about one site. It needn't be the lowest there, nor its charge the stable one. The cell has one defect for about 100 O, and a uniform background cancels any charge. Its O are matched to the perfect film's by the least movement, which also names any vacant site, and a distance from the defect is from the nearest of that site and its H. r²SCAN and LAK are meta-GGAs, and HSE06 is a screened hybrid. A shift is a core electron's binding energy, as XPS sees it, less its element's mean in the perfect cell. An initial-state shift has no hole, and is that of the depth of r²SCAN's 1s level, for the metals too. A shift with the hole comes from the cost in total energy of taking an electron from one atom's O 1s, In 3d, Ga 2p or Zn 2p shell and out of the cell, while the valence electrons relax, without spin, and the atoms and the other core electrons are held. That cost less the 1s level's depth is set against its mean over eight O, or two atoms of that metal, drawn at random from the perfect cell, and the difference is added to the initial-state shift. A defect's cell is aligned with the perfect one on the levels of the half of the atoms that lie furthest from the defect. The atoms described are any hydroxyl's O, the nearest metal to any H on metal and, where electrons are trapped, the nearby metal or pair of metals whose spheres gain most s electrons in r²SCAN. Beside an H, those must also match the metals that hold the electrons in our DFT code. If that leaves no O or no metal, the most changed one is added, which is that within 4 Å whose 1s level the defect moves most, up or down. In, Ga and Zn count as bonded to O within 2.65, 2.35 and 2.5 Å, and to H within 2.45, 2.2 and 2.25, and H to O within 1.3.", "film's_making": "The film is modelled by 7 cubic, periodic and stoichiometric cells of 150 atoms, with no surface and no hydrogen of their own. A learned potential cooled each from a melt, at 30 K/ps from 1,900 to 700 K, at no pressure. Most compositions were cooled more slowly, but those like this one then tend to crystallise. 1 more of this film's cells was dropped for beginning to crystallise. r²SCAN relaxed the cells to zero pressure, though a cube keeps a shear stress of about 1 GPa, and aged them: it put a vacancy (neutral, and +2) or a proton at each O, or a hydride beside each metal atom, relaxed, undid that and relaxed again, and kept any form that was over 0.04 eV lower with no O–O or metal–metal bond. A wider search can still find lower ones. A sputtered or ALD film isn't made so, and its structure may differ.", "known_errors": "An initial-state shift can have the wrong sign beside a defect: in our first 450 or so defects, r²SCAN's hole added 0.4 to 1.0 eV at a hydroxyl, and took 0.3 to 1.0 eV from a metal with trapped electrons, 0.2 ± 0.1 from a hydride's metal and 0.1 ± 0.2 from an O beside a vacancy. Beside a charged defect that was alone, with no free carriers, the shifts would be roughly 0.2 eV higher for each positive charge and lower for each negative one, which can be 100% of them, and that isn't added. The few drawn atoms leave the zero of the shifts with a hole unsure by about 0.04 eV, or 8% of a shift of 0.5 eV. In five defects' cells, a cutoff of 600 eV or four k-points moved r²SCAN's shifts by at most 0.01 eV, or 2% of their mean size. Between gases, such shifts were within about 5% of those of PySCF with all electrons, though each metal had only two or three gases. No larger cell was tried, and no second code has repeated a film.", "lab_check": "Against hydroxyls' measured O 1s shifts in eight crystalline hydroxides and oxyhydroxides, r²SCAN's were 14% (0.16 eV) off on average, mostly too small, which passes our bar of 25%. LAK's and HSE06's were 12% off. In amorphous InGaZnO₄, ZnGa₂O₄ and ZnAl₂O₄, seven separations of O 1s from a metal's line, less the same in that metal's own oxide, were 92% (0.23 eV) off in r²SCAN, which misses that bar, though the sources themselves scatter by 0.1 to 0.3 eV. The shifts of metal–metal bonds in GaSe and InSe had the right sign and were 33% too small, but are too few for a test. No shift at a vacancy or a hydride was checked.", "series": "XPS shifts: added H atoms in amorphous Ga–Zn oxide (Ga:Zn = 1:5)", "cell": {"name": "cell 2, site 72", "atoms_with_no_defect": "Ga12 Zn60 O78", "side_Å": 12.43, "film's_density_g/cm³": 5.27}, "charge": "−1", "hydrogen_is": "a hydroxyl", "atoms_within_4_Å_of_the_defect_or_described_below,_by_their_numbers_in_this_cell,_xyz_in_Å": "H 150: 0.00 0.00 0.00; O 85: 0.84 0.04 0.51; O 107: -1.19 0.45 -1.26; Ga 7: 1.66 1.72 0.07; Zn 41: 0.37 0.20 2.47; Zn 35: -1.31 2.12 -0.31; Zn 15: 0.27 0.58 -2.55; O 132: 1.32 1.99 -1.70; Zn 27: -2.51 -0.82 -1.33; Zn 23: 1.60 -2.34 -1.21; O 122: 1.03 -1.23 -2.70; O 106: -1.36 -0.44 2.81; Ga 6: -0.11 3.00 1.57; O 72: 2.80 -2.14 0.35; O 101: 0.32 -3.08 1.80; O 145: -2.93 1.88 0.86; O 87: 3.29 1.24 0.70; Ga 0: 1.98 -2.40 2.06; O 96: 1.80 -0.91 3.17; O 140: 0.37 2.06 3.14; Zn 64: -2.78 0.72 2.44; O 146: 0.01 -3.66 -1.45; Zn 25: -1.08 -2.33 3.01; Zn 66: 3.92 -0.53 0.40; O 121: 1.64 3.55 0.77; Zn 52: -0.54 -2.34 -3.19", "about_this_form": ["A wider search in r²SCAN has since found a lower form at this site and charge.", "In r²SCAN this form's highest filled level lies over the conduction edge or within 0.3 eV of it, so in a larger cell the band may take its electrons.", "Its H is bonded as at charge +1, and metals nearby trap the two further electrons. Except in Ga-rich films with no In, such forms nearly always lie over their site's form at +1 in HSE06, even with the Fermi level at the conduction edge.", "The film doesn't go back once this defect is undone, so its changes include a lasting rearrangement."], "atoms": [{"line": "O 1s of atom 85", "is": "a hydroxyl's O", "neighbours_(and_how_many_O_each_metal_has)": "Ga at 1.92 Å (4 O), Zn at 2.01 Å (4 O); H at 0.985 Å", "from_the_defect_Å": 0.99, "in_the_perfect_film": "Ga at 1.86 Å (4 O), Ga at 1.89 Å (4 O), Zn at 2.02 Å (4 O), Zn at 2.06 Å (4 O)", "moved_from_there_Å": 1.7, "initial-state_shift_in_r²SCAN_eV": 0.31, "of_which_the_change_from_the_perfect_film_eV": -0.14, "shift_with_the_hole_eV": {"r²SCAN": 0.81, "LAK": 0.92, "HSE06": 0.78}}, {"line": "Ga 2p of atom 6", "is": "a metal with a share of the trapped electrons", "neighbours": "O at 1.82, 1.89 and 2.00 Å; nearest metal Zn at 2.39 Å", "from_the_defect_Å": 3.39, "in_the_perfect_film": "O at 1.77, 1.83, 1.89 and 1.93 Å; nearest metal Ga at 2.73 Å", "moved_from_there_Å": 0.38, "s_electrons_gained_in_r²SCAN": 0.11, "initial-state_shift_in_r²SCAN_eV": -0.01, "of_which_the_change_from_the_perfect_film_eV": -0.42, "shift_with_the_hole_eV": {"r²SCAN": -0.61, "LAK": -0.62, "HSE06": -0.71}}, {"line": "Zn 2p of atom 35", "is": "a metal with a share of the trapped electrons", "neighbours": "O at 1.92, 2.01 and 2.16 Å; nearest metal Ga at 2.39 Å", "from_the_defect_Å": 2.51, "in_the_perfect_film": "O at 1.88, 1.97, 2.02 and 2.07 Å; nearest metal Zn at 2.91 Å", "moved_from_there_Å": 0.26, "s_electrons_gained_in_r²SCAN": 0.08, "initial-state_shift_in_r²SCAN_eV": 0.47, "of_which_the_change_from_the_perfect_film_eV": 0.5, "shift_with_the_hole_eV": {"r²SCAN": -0.21, "LAK": -0.24, "HSE06": -0.35}}], "other_atoms_within_4_Å": {"columns": "the atom (and its neighbours), its distance from the defect in Å, its initial-state shift in r²SCAN, and the change in that from the perfect film, in eV", "rows": ["O 107 (Zn3) 1.79 -0.17 0.34", "Ga 7 (4 O) 2.39 0.08 -0.05", "Zn 41 (4 O) 2.50 -0.51 -0.23", "Zn 15 (4 O) 2.63 -0.55 0.17", "O 132 (GaZn2) 2.93 -0.13 -0.16", "Zn 27 (3 O) 2.96 0.78 0.23", "Zn 23 (4 O) 3.09 -0.03 0.39", "O 122 (Zn4) 3.14 0.01 0.15", "O 106 (Zn3) 3.15 -1.06 0.00", "O 72 (GaZn3, was GaZn2) 3.54 0.28 0.50", "O 101 (GaZn2) 3.58 -0.36 -0.09", "O 145 (Zn4) 3.58 -0.26 -0.10", "O 87 (GaZn2) 3.59 -0.34 -0.23", "Ga 0 (4 O) 3.73 -0.30 -0.06", "O 96 (Ga2Zn) 3.75 0.05 -0.15", "O 140 (GaZn3) 3.77 0.16 -0.04", "Zn 64 (4 O) 3.77 -0.44 -0.01", "O 146 (Zn5) 3.94 -0.43 -0.07", "Zn 25 (4 O) 3.95 -0.81 0.03", "Zn 66 (4 O) 3.97 -0.31 -0.22", "O 121 (Ga2Zn2) 3.99 0.48 -0.24", "Zn 52 (5 O) 4.00 -0.11 0.14"]}, "initial-state_shifts_in_r²SCAN_of_the_cell's_77_O_other_than_a_hydroxyl's": {"mean_change_from_the_perfect_film_of_the_12_within_4_Å_eV": -0.01, "greatest_eV": {"here": 0.72, "at_the_same_sites_in_the_perfect_film": 0.72}, "number_over_+0.8_eV": {"here": 0, "at_the_same_sites_in_the_perfect_film": 0}}, "rough_addition_to_the_shifts_beside_the_defect_if_it_were_alone,_with_no_background_or_free_carriers,_as_a_point_charge_in_the_film's_calculated_static_permittivity_eV": -0.25, "mean_seconds_for_one_hole_on_16_vCPUs,_with_the_last_two_starting_from_r²SCAN's_orbitals": {"the start in PBEsol": 206, "r²SCAN": 252, "LAK": 306, "HSE06": 2214}, "run_times": ["r²SCAN ground state, with core levels and field gradients, in VASP, 2 runs (150 to 151 atoms): 316 to 541 s each on 16 vCPUs (AMD EPYC).", "single points with a core hole in r²SCAN, then LAK, then HSE06, in VASP, 3 runs (151 atoms): 2,869 to 3,070 s each on 16 vCPUs (AMD EPYC).", "LAK ground state, with core levels and field gradients, in VASP (151 atoms): 561 s on 16 vCPUs (AMD EPYC).", "HSE06 ground state, with core levels and field gradients, in VASP (151 atoms): 2,157 s on 16 vCPUs (Intel Xeon)."]}